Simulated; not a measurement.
{"material": "amorphous Si₄₈B₂₇N₂₅ at 2.576 g/cm³", "family": "covalent amorphous films", "design": {"base": "Si", "second": "N", "second_percent": 25, "third": "B", "third_percent": 27, "fourth": null, "fourth_percent": 0, "packing": 98}, "nominal_atomic_percent": {"B": 27.0, "N": 25.0, "Si": 48.0}, "method": "One cell of this glass, which learned potentials quenched from the melt and DFT then relaxed. One cell's values scatter about the glass's. Springs hindered gas molecules from forming while it was hot, and where there is Si they also hinder any O from bonding to C or H. The density is an input. So fast a quench leaves far more dangling bonds than a real film has, and the composition may really crystallise or unmix. VASP then calculated the cells in r²SCAN+rVV10 at one k-point, without spin. A learned potential proposes how the ions follow a strain or a field, and directions in which it slides are pinned. That can leave one cell's modulus a fifth too high. The moduli are Voigt's averages, an upper bound. Neighbours are counted within 0.4 Å of the sum of their covalent radii but not across four-membered rings, and their means are over the atoms other than hydrogen. The mean bond length averages each kind of bond's median, and leaves out bonds to hydrogen. The formation energy is from the elements' crystals and molecules, with no correction. The electrons' responses are plain r²SCAN's. The spectrum is of independent electrons on a finer mesh, with the empty bands raised by HSE06's shift. The index is at 633 nm, from ε∞ in a finite field, with that spectrum's dispersion.", "check_against_measurements": {"summary": "Against measurements on deposited films, at their measured densities, this method's mean error, and its root-mean-square error in a change, were: Young's modulus 15% high and 31% (9 cases, and 4 with no value); index 31% high and 76% (10 cases, and 7 with no value); dielectric constant κ 4% low and 23% (13 cases, and 1 with no value). Over amorphous materials of all sorts, they were 1% high and 2% for 50 bond lengths, and 1% high and 13% for 53 coordination numbers. The index did no better than predicting no change. No formation energy or thermal conductivity was compared.", "properties": {"Young's modulus": {"bar": "missed, with an error in a change of 31%, against a bar of 22% and 143% for predicting no change", "least_change_taken_as_resolved": "37%"}, "dielectric constant κ": {"bar": "missed, with an error in a change of 23%, against a bar of 15% and 40% for predicting no change", "least_change_taken_as_resolved": "27%"}, "mean bond length": {"bar": "missed, with an error in a change of 2.7% among films, against a bar of 2% and 22% for predicting no change", "least_change_taken_as_resolved": "4%"}, "mean coordination number": {"bar": "missed, with an error in a change of 13% (15% among films), against a bar of 10% and 69% for predicting no change", "least_change_taken_as_resolved": "17%"}}, "failed": {"refractive index": "an error in a change of 76%, against a bar of 3.5% and 18% for predicting no change"}}, "atoms_in_the_cell": {"B": 27, "N": 25, "Si": 48}, "density_g_per_cm3": 2.576, "youngs_modulus_gpa": 175.129, "mean_coordination": 3.86, "mean_bond_length_angstrom": 1.947, "formation_energy_ev_per_atom": -0.277, "pressure_gpa": -0.019, "bulk_modulus_gpa": 117.375, "shear_modulus_gpa": 69.977, "failures": [], "structure_from_the_learned_potential": {"cubic_cell_side_angstrom": 10.866, "positions_angstrom": {"B": [[5.002, 1.43, 1.229], [5.536, 4.588, 2.251], [4.662, 4.733, 6.097], [6.808, 1.612, 3.932], [1.867, 2.271, 6.473], [5.825, 0.257, 3.61], [3.236, 5.938, 4.426], [2.813, 2.407, 9.836], [8.818, 1.169, 0.179], [10.259, 7.436, 2.641], [7.351, 0.898, 7.343], [5.153, 9.755, 9.21], [8.881, 8.948, 5.148], [0.364, 8.449, 5.922], [2.298, 9.585, 4.76], [7.645, 10.848, 0.923], [6.692, 9.763, 4.02], [7.689, 1.731, 1.177], [4.173, 10.83, 3.745], [9.972, 3.425, 7.347], [3.071, 8.994, 1.156], [6.473, 1.027, 2.102], [0.606, 5.79, 4.225], [4.522, 8.281, 8.817], [9.304, 7.188, 6.881], [7.709, 2.436, 2.777], [10.093, 4.347, 5.913]], "N": [[10.359, 9.643, 0.409], [5.964, 4.876, 5.492], [3.381, 8.046, 2.143], [1.791, 8.633, 5.748], [10.661, 7.315, 9.825], [3.711, 9.563, 4.342], [1.473, 10.647, 4.221], [3.374, 4.865, 5.365], [8.425, 7.621, 5.675], [9.837, 1.086, 5.318], [10.279, 9.22, 5.13], [9.96, 0.134, 2.79], [8.804, 4.823, 5.411], [2.187, 8.677, 0.02], [10.274, 6.493, 3.755], [7.906, 9.93, 4.767], [0.537, 7.506, 1.764], [9.043, 8.269, 2.47], [7.454, 6.125, 3.388], [10.664, 7.515, 6.919], [6.214, 8.559, 3.337], [0.479, 4.765, 5.239], [1.956, 6.152, 3.708], [4.454, 6.709, 4.181], [2.168, 7.135, 8.084]], "Si": [[2.403, 0.855, 3.209], [2.11, 6.823, 2.11], [4.452, 4.606, 8.057], [4.717, 2.047, 10.216], [1.939, 0.798, 10.378], [5.779, 5.585, 3.899], [4.784, 1.829, 4.501], [7.411, 4.536, 6.488], [9.564, 1.725, 2.19], [2.521, 3.279, 8.105], [4.478, 8.26, 3.491], [5.411, 0.69, 8.078], [3.573, 1.272, 6.605], [10.475, 10.761, 8.159], [1.963, 3.791, 5.262], [6.902, 9.665, 10.265], [2.704, 8.555, 7.272], [7.392, 7.653, 2.409], [6.953, 7.38, 0.173], [8.166, 2.984, 10.26], [10.623, 10.748, 4.35], [5.317, 5.488, 0.505], [2.927, 5.624, 0.223], [10.477, 0.282, 10.415], [8.043, 0.769, 5.38], [1.976, 10.662, 8.017], [1.561, 3.779, 10.522], [9.065, 6.535, 10.172], [5.038, 9.197, 7.066], [9.241, 4.641, 0.66], [8.755, 6.24, 4.516], [4.348, 3.015, 2.331], [5.958, 3.912, 9.737], [0.531, 6.712, 8.33], [0.502, 8.295, 0.205], [7.193, 8.135, 7.104], [0.395, 4.38, 8.524], [10.749, 1.732, 6.705], [8.128, 2.71, 7.823], [9.217, 9.858, 1.697], [8.144, 10.072, 8.174], [3.136, 9.568, 9.715], [8.031, 6.204, 8.095], [0.211, 3.399, 1.544], [3.532, 0.084, 1.258], [3.54, 6.579, 9.025], [2.063, 3.126, 2.984], [7.506, 4.365, 2.226]]}}, "structure_relaxed_by_dft": {"cubic_cell_side_angstrom": 10.866, "positions_angstrom": {"B": [[4.989, 1.416, 1.287], [5.523, 4.557, 2.287], [4.655, 4.812, 6.139], [6.859, 1.593, 3.905], [1.881, 2.316, 6.461], [5.814, 0.308, 3.583], [3.224, 5.958, 4.421], [2.845, 2.34, 9.798], [8.865, 1.181, 0.191], [10.229, 7.426, 2.63], [7.429, 0.877, 7.339], [5.194, 9.826, 9.243], [8.851, 8.922, 5.104], [0.337, 8.404, 5.858], [2.279, 9.554, 4.719], [7.647, 0.006, 0.922], [6.675, 9.785, 3.958], [7.748, 1.764, 1.165], [4.166, 10.848, 3.816], [10.003, 3.406, 7.309], [3.008, 9.033, 1.202], [6.525, 1.072, 2.087], [0.593, 5.801, 4.214], [4.545, 8.319, 9.034], [9.297, 7.154, 6.845], [7.735, 2.449, 2.781], [10.101, 4.33, 5.889]], "N": [[10.31, 9.625, 0.371], [5.965, 4.885, 5.52], [3.324, 8.059, 2.167], [1.768, 8.577, 5.664], [10.653, 7.299, 9.802], [3.714, 9.567, 4.359], [1.464, 10.631, 4.196], [3.378, 4.905, 5.382], [8.406, 7.597, 5.655], [9.852, 1.071, 5.297], [10.251, 9.191, 5.083], [9.964, 0.129, 2.763], [8.791, 4.761, 5.375], [2.129, 8.751, 0.058], [10.248, 6.477, 3.734], [7.88, 9.92, 4.742], [0.507, 7.509, 1.758], [9.013, 8.263, 2.45], [7.43, 6.128, 3.389], [10.655, 7.5, 6.891], [6.187, 8.587, 3.276], [0.478, 4.793, 5.238], [1.944, 6.151, 3.694], [4.449, 6.717, 4.166], [2.18, 7.161, 8.054]], "Si": [[2.404, 0.856, 3.221], [2.082, 6.818, 2.096], [4.479, 4.719, 8.11], [4.734, 2.043, 10.257], [1.913, 0.822, 10.5], [5.756, 5.569, 3.919], [4.767, 1.83, 4.538], [7.422, 4.477, 6.502], [9.589, 1.737, 2.179], [2.566, 3.346, 8.107], [4.465, 8.26, 3.472], [5.471, 0.645, 7.992], [3.528, 1.245, 6.71], [10.538, 10.769, 8.129], [1.963, 3.839, 5.26], [6.961, 9.686, 10.248], [2.69, 8.557, 7.175], [7.367, 7.641, 2.389], [6.926, 7.37, 0.145], [8.155, 3.046, 10.226], [10.611, 10.729, 4.329], [5.272, 5.451, 0.552], [2.898, 5.629, 0.221], [10.482, 0.267, 10.381], [8.074, 0.746, 5.378], [2.03, 10.595, 8.013], [1.552, 3.756, 10.461], [9.06, 6.514, 10.163], [5.037, 9.071, 7.189], [9.221, 4.669, 0.708], [8.74, 6.203, 4.515], [4.333, 3.002, 2.402], [5.943, 3.929, 9.771], [0.542, 6.716, 8.299], [0.465, 8.287, 0.196], [7.213, 8.095, 7.159], [0.397, 4.388, 8.471], [10.785, 1.734, 6.676], [8.207, 2.674, 7.836], [9.202, 9.851, 1.678], [8.22, 10.03, 8.156], [3.162, 9.644, 9.821], [8.078, 6.148, 8.075], [0.222, 3.392, 1.525], [3.515, 0.101, 1.263], [3.495, 6.645, 9.085], [2.058, 3.136, 3.014], [7.489, 4.383, 2.27]]}}, "run_times": ["melt and quenches on learned NEPs in LAMMPS, and an anneal on PET-MAD-S 1.6, 6 runs (100 atoms): 2,459 to 4,652 s each on 4 vCPUs (AMD EPYC, Intel Xeon).", "r²SCAN+rVV10 relaxation in VASP, 6 runs (100 atoms): 414 to 856 s each on 16 vCPUs (AMD EPYC, Intel Xeon).", "r²SCAN response to a field in VASP, with no result, 2 runs: 46 to 52 s each on 16 vCPUs (AMD EPYC, Intel Xeon).", "r²SCAN+rVV10 elastic constants in VASP, 6 runs (100 atoms): 479 to 1,155 s each on 16 vCPUs (AMD EPYC, Intel Xeon).", "HSE06 levels in VASP, 4 runs (100 atoms): 72 to 110 s each on 16 vCPUs (AMD EPYC).", "r²SCAN optical spectrum in VASP, 4 runs (100 atoms): 342 to 447 s each on 16 vCPUs (AMD EPYC, Intel Xeon).", "r²SCAN response to a field in VASP, 2 runs (100 atoms): 1,015 to 2,037 s each on 16 vCPUs (AMD EPYC, Intel Xeon).", "r²SCAN+rVV10 force constants in VASP, 2 runs (100 atoms): 700 to 947 s each on 16 vCPUs (AMD EPYC)."]}